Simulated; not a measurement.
{"formula": "Ba2Ru2Ge2N", "space_group": "C2/m", "property": "electric field gradients and quadrupole couplings", "method": {"name": "r²SCAN", "program": "dft", "known_error": "In our tests on 74 crystals, 83 quadrupole couplings of various elements lay typically 10% from the measured ones, and within 25% four times in five, though small ones can be far off."}, "notes": ["The gradients are for atoms at rest. Vzz is the tensor's principal value of largest size. A coupling is the size of eQVzz/h, for the isotope's tabulated quadrupole moment Q (Stone, IAEA, INDC(NDS)-0833, 2021)."], "caution": "Some of these results are doubtful; see the notes after them.", "structure": {"cell": {"a": 11.817, "b": 4.158, "c": 7.739, "beta": 123.96}, "sites": [["Ba", "4i", 0.4425, 0, 0.6876], ["Ru", "4i", 0.1763, 0, 0.0614], ["Ge", "4i", 0.1992, 0, 0.7652], ["N", "2a", 0, 0, 0]], "relaxed_in": "r²SCAN", "starting_structure": "a calculated one from the Alexandria database"}, "values": {"sites": {"Ba": {"Vzz_1e21_V_per_m2": -4.49, "asymmetry": 0.75, "isotope": "137Ba", "quadrupole_coupling_size_MHz": 25.6, "highest_NQR_line_MHz": 14.0}, "Ru": {"Vzz_1e21_V_per_m2": 1.31, "asymmetry": 0.85, "isotope": "101Ru", "quadrupole_coupling_size_MHz": 14.6, "highest_NQR_line_MHz": 3.96}, "Ge": {"Vzz_1e21_V_per_m2": 6.33, "asymmetry": 0.1, "isotope": "73Ge", "quadrupole_coupling_size_MHz": 30.0, "highest_NQR_line_MHz": 4.99}, "N": {"Vzz_1e21_V_per_m2": -2.8, "asymmetry": 0.48, "Vzz_axis": "towards a neighbouring Ru", "isotope": "14N", "quadrupole_coupling_size_MHz": 1.38, "highest_NQR_line_MHz": 1.2}}}, "ground_state": {"method": "r²SCAN", "program": "dft", "energy_above_hull_meV_per_atom": 0, "magnetic_order": "none"}, "notes_on_the_results": {"notes": ["By Löwdin's projections, N's p orbital along the axis of Vzz holds 1.32 electrons, and the two across it 1.30 each on average. These counts move charge from anions to cations, so they compare only between sites with like neighbours, and to about 0.03 electron. In our tests an imbalance of under 0.2 electron followed the gradient poorly.", "At Ba, Ru and Ge, a coarser mesh of k-points may change the gradient by up to a quarter, or by 0.04 × 10²¹ V/m² where it is small.", "Where the asymmetry is near 1, Vzz's sign and axis say little."]}, "run_times": {"this_property": ["r²SCAN single point with electric field gradients, 2 runs (7 atoms): 15 s (1,200 k-points) and 31 s (2,673 k-points) on 16 vCPUs (AMD EPYC).", "r²SCAN single point (7 atoms, 640 k-points): 13 s on 16 vCPUs (AMD EPYC).", "Together these used 16 vCPU-minutes."]}}